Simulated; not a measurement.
{"material": "ZrGa₂ on AlN(10-10)", "family": "contacts to nitride semiconductors", "design": {"semiconductor": "AlN", "face": "(10-10)", "contact": "ZrGa2"}, "name": "ZrGa₂ on AlN(10-10)", "semiconductor": "AlN", "semiconductor_face": "(10-10)", "contact": "ZrGa2", "contact_structure": "relaxed from COD 1522709", "contact_space_group": "Cmmm", "spin": "none, so any magnetic order is left out", "terminating_element": null, "segregated_element": null, "method": "Periodic cells of alternating semiconductor and contact, each with two interfaces and its own orientation of the contact, which takes the strain. The learned potential PET-MAD chose each cell's endings and arrangement. Our DFT code then relaxed all but the semiconductor's middle in r²SCAN (PAW, 480 eV). A barrier joins r²SCAN's Fermi level to the bulk's HSE06 band edges through the electrostatic potential in that middle, with spin–orbit coupling in the valence edge. It and the interface energy are means of the cell's two interfaces. The interface energy is against the bulk semiconductor and the strained contact, whose strain energy is the learned potential's, at the chemical potentials given, which are in the middle of any range that is left free, and against the pure element for any added atoms. That with no reservoir has each cell at the potentials that favour it least, of those that the two crystals allow. A relaxation has settled once its forces are under 0.12 eV/Å and the next step promises under 0.03 eV, or once they are under 0.35 eV/Å and two steps have gained under 0.03 eV.", "check_against_measurements": {"summary": "This method failed its comparison with measurements on such contacts. Against published electron barriers of 13 contacts on GaN and AlN, it was 1.16 eV off (root mean square), though studies of n-type and p-type layers differ by more than that among themselves. Within one study, the difference between two contacts was 1.00 eV off, which is worse than the 0.42 eV of predicting none. AlGaN₂, BN, most compounds and interface energies are unchecked. That comparison came before the search was made to favour stoichiometric faces, and a rerun of most of its cases was still worse than predicting none. The calculated gaps of GaN and AlN are 3.15 and 5.61 eV, against a measured 3.43 (Liu et al., MRS Proceedings) and 6.02 (Physical Review B 82, 075208, 2010). So these values are this method's, and aren't known to be a real contact's.", "properties": {}}, "notes": ["with one cell, the barrier is that of the arrangement found, and another search could give a different one", "every interface is clean and at 0 K; the search lets the outer 3 to 4 Å of each crystal mix, which for a reactive metal can take up most or all of the contact, as that may be only 11 Å thick", "the search is short and can miss the lowest arrangement, and the barriers have no image lowering or band bending", "the k-mesh is shifted to leave out the zone's centre, so states at a band's very edge aren't sampled; a negative barrier means that the Fermi level lies in the band, and its size is rough", "VASP supplied the band edges' small steps from the k-mesh to the true extrema, and the spin–orbit shift", "in choosing the cells, any more or less N than a stoichiometric face has was priced at whichever end of the semiconductor's range of chemical potentials favours it least"], "electron_barrier_eV": 2.38, "hole_barrier_eV": 3.23, "hse06_band_gap_eV": 5.61, "interface_energy_J_per_m2": 2.22, "interface_energy_with_no_reservoir_J_per_m2": 2.34, "values_are": "means over the cells", "cells_without_a_result": 0, "barrier_standard_error_eV": 0.27, "barrier_standard_error_is": "from the 0.27 eV by which such a contact's cells usually scatter", "chemical_potentials_against_the_elements_eV": {"Al": -1.63, "N": -1.63, "Zr": -0.93, "Ga": -0.46}, "cells": [{"contact_face": "(021)", "contact_strains_percent": [2.4, -1.2], "area_angstrom2": 61.8, "formula": "Al72Ga26N72Zr14", "electron_barrier_eV": 2.38, "hole_barrier_eV": 3.23, "interface_energy_J_per_m2": 2.22, "rough_electron_barriers_at_the_semiconductors_upper_and_lower_faces_from_the_field_in_its_middle_eV": [2.32, 2.45], "k_mesh": [4, 4, 1], "largest_force_eV_per_angstrom": 0.086, "relaxation_settled": true, "thickest_mixed_layer_angstrom": 0.0, "contact_atoms": 40, "contact_atoms_over_3.6_angstrom_from_the_semiconductors": 25, "structure_from_the_learned_potential": {"lattice_angstrom": [[6.212, 4.974, 0.0], [-6.212, 4.974, 0.0], [-0.486, -2.359, 36.551]], "species": ["Ga", "Ga", "Ga", "Ga", "Zr", "Ga", "Ga", "Zr", "Zr", "Zr", "Ga", "Ga", "Al", "N", "N", "Al", "N", "Al", "Al", "N", "N", "Al", "Al", "N", "N", "N", "Al", "Al", "N", "N", "Al", "Al", "Al", "Al", "N", "N", "N", "N", "N", "N", "Al", "Al", "Al", "Al", "Al", "N", "Al", "N", "Al", "N", "Al", "N", "Al", "N", "Al", "N", "Al", "N", "Al", "N", "Al", "N", "Al", "N", "Al", "N", "Al", "N", "Al", "N", "Al", "N", "Al", "N", "Al", "N", "Al", "N", "Al", "N", "Al", "N", "Al", "N", "Al", "N", "Al", "N", "Al", "N", "Al", "N", "Al", "N", "Al", "N", "Al", "N", "Al", "N", "Al", "N", "Al", "N", "Al", "N", "Al", "N", "Al", "N", "Al", "N", "Al", "N", "Al", "N", "Al", "N", "Al", "N", "Al", "N", "Al", "N", "Al", "Al", "Al", "Al", "N", "N", "N", "N", "N", "N", "Al", "Al", "Al", "N", "Al", "N", "Al", "Al", "N", "N", "Al", "N", "N", "Al", "N", "N", "Al", "Al", "N", "Al", "Al", "N", "Zr", "Zr", "Ga", "Ga", "Ga", "Ga", "Ga", "Zr", "Ga", "Zr", "Ga", "Ga", "Zr", "Zr", "Ga", "Ga", "Ga", "Ga", "Ga", "Ga", "Zr", "Zr", "Ga", "Ga", "Zr", "Zr", "Ga", "Ga"], "cartesian_positions_angstrom": [[0.61, 4.447, -15.85], [-2.243, 6.867, -15.634], [-1.348, 1.702, -15.517], [-4.529, 4.264, -15.159], [3.098, 4.358, -14.778], [-1.633, 5.198, -13.692], [1.11, 5.658, -13.529], [-3.108, 2.692, -13.363], [-0.334, 7.957, -13.323], [0.18, 2.983, -13.364], [5.0, 5.591, -13.306], [-3.235, 7.175, -13.035], [3.108, 4.944, -11.283], [-3.124, 3.109, -11.26], [-0.027, 8.104, -11.233], [-3.085, 5.009, -11.218], [0.025, 3.087, -11.212], [0.001, 4.972, -11.156], [-0.015, 0.064, -11.146], [3.12, 3.072, -11.156], [1.569, 5.585, -10.339], [1.546, 7.483, -10.347], [-1.565, 2.502, -10.343], [-4.648, 5.573, -10.322], [-1.54, 5.578, -10.308], [4.62, 5.584, -10.298], [1.567, 2.498, -10.291], [-1.555, 7.477, -10.282], [1.55, 8.052, -8.553], [-1.558, 3.082, -8.549], [1.56, 4.982, -8.506], [-4.656, 4.972, -8.499], [-1.552, 4.972, -8.492], [4.646, 4.981, -8.491], [1.551, 3.086, -8.519], [-1.548, 8.059, -8.511], [0.0, 0.598, -7.632], [0.003, 5.571, -7.63], [-3.107, 5.571, -7.626], [3.1, 5.574, -7.619], [3.103, 7.469, -7.628], [-0.006, 2.497, -7.621], [0.006, 7.469, -7.615], [-3.107, 7.47, -7.61], [0.002, 4.986, -5.819], [-0.002, 3.088, -5.838], [-3.106, 4.984, -5.816], [-3.107, 3.087, -5.843], [3.105, 4.986, -5.814], [3.106, 3.088, -5.833], [0.001, 0.014, -5.82], [0.003, 8.062, -5.836], [-1.553, 2.501, -4.931], [4.659, 5.576, -4.931], [1.553, 7.475, -4.931], [1.553, 5.576, -4.931], [1.553, 2.501, -4.931], [-4.659, 5.576, -4.931], [-1.553, 7.475, -4.931], [-1.553, 5.576, -4.931], [1.553, 4.988, -3.138], [1.553, 3.089, -3.138], [-1.553, 4.988, -3.138], [-1.553, 3.089, -3.138], [4.659, 4.988, -3.138], [-1.553, 8.062, -3.138], [-4.659, 4.988, -3.138], [1.553, 8.062, -3.138], [0.0, 2.501, -2.242], [0.0, 0.602, -2.242], [-3.106, 2.501, -2.242], [3.106, 5.576, -2.242], [3.106, 2.501, -2.242], [-3.106, 5.576, -2.242], [0.0, 7.475, -2.242], [0.0, 5.576, -2.242], [3.106, 4.988, -0.448], [3.106, 3.089, -0.448], [0.0, 4.988, -0.448], [0.0, 3.089, -0.448], [0.0, 0.014, -0.448], [0.0, 8.062, -0.448], [-3.106, 4.988, -0.448], [-3.106, 3.089, -0.448], [1.553, 2.501, 0.448], [-4.659, 5.576, 0.448], [-1.553, 2.501, 0.448], [4.659, 5.576, 0.448], [-1.553, 7.475, 0.448], [-1.553, 5.576, 0.448], [1.553, 7.475, 0.448], [1.553, 5.576, 0.448], [4.659, 4.988, 2.242], [-1.553, 8.062, 2.242], [1.553, 4.988, 2.242], [1.553, 3.089, 2.242], [-4.659, 4.988, 2.242], [1.553, 8.062, 2.242], [-1.553, 4.988, 2.242], [-1.553, 3.089, 2.242], [3.106, 2.501, 3.138], [-3.106, 5.576, 3.138], [0.0, 2.501, 3.138], [0.0, 0.602, 3.138], [0.0, 7.475, 3.138], [0.0, 5.576, 3.138], [-3.106, 2.501, 3.138], [3.106, 5.576, 3.138], [0.0, 0.014, 4.931], [0.0, 8.062, 4.931], [3.106, 4.988, 4.931], [3.106, 3.089, 4.931], [-3.106, 4.988, 4.931], [-3.106, 3.089, 4.931], [0.0, 4.988, 4.931], [0.0, 3.089, 4.931], [-1.554, 7.475, 5.825], [-1.558, 5.576, 5.843], [1.556, 2.493, 5.816], [-4.657, 5.573, 5.851], [1.554, 7.48, 5.814], [1.552, 5.581, 5.81], [-1.554, 2.502, 5.822], [4.662, 5.576, 5.837], [1.552, 4.978, 7.562], [4.668, 4.985, 7.613], [-1.566, 4.987, 7.622], [-4.653, 4.985, 7.644], [1.556, 8.069, 7.62], [-1.55, 3.088, 7.64], [1.561, 3.079, 7.633], [-1.561, 8.058, 7.649], [3.082, 5.586, 8.467], [0.02, 5.582, 8.473], [0.007, 2.468, 8.495], [0.016, 7.486, 8.504], [3.094, 7.494, 8.513], [-0.001, 0.584, 8.558], [-3.109, 7.44, 8.525], [-3.102, 5.558, 8.595], [3.059, 4.958, 10.18], [0.029, 4.949, 10.192], [0.015, 3.063, 10.309], [0.042, 8.076, 10.325], [-0.029, 9.965, 10.366], [-3.131, 3.1, 10.354], [3.092, 3.065, 10.383], [-3.069, 4.994, 10.427], [4.538, 5.549, 11.14], [-1.416, 5.56, 11.195], [-1.562, 2.466, 11.163], [-1.505, 7.427, 11.178], [1.555, 5.53, 11.271], [1.559, 7.461, 11.276], [1.524, 2.506, 11.29], [-4.675, 5.594, 11.309], [3.349, 5.126, 12.956], [-0.034, 5.297, 13.005], [-4.863, 5.144, 13.251], [-0.622, 8.17, 13.516], [-1.631, 2.796, 13.649], [1.044, 2.779, 14.061], [-2.488, 5.19, 14.327], [2.06, 7.86, 14.918], [1.697, 5.108, 15.37], [5.364, 5.553, 15.18], [3.586, 3.282, 15.4], [-0.43, 6.525, 15.572], [-4.221, 6.066, 16.351], [-0.969, 3.691, 16.242], [0.328, 8.766, 16.976], [3.464, 6.377, 17.058], [1.439, 3.595, 17.534], [-1.783, 5.998, 17.664], [-0.36, 1.3, 17.986], [-3.43, 3.711, 17.903], [4.048, 3.751, 18.305], [0.909, 6.281, 18.228], [-3.911, 6.556, 19.105], [-0.742, 4.022, 19.184], [0.751, 9.304, 19.845], [3.687, 6.831, 20.024], [-1.109, 6.843, 20.369], [1.806, 4.447, 20.304]]}, "structure_relaxed_in_r2scan": {"lattice_angstrom": [[6.212, 4.974, 0.0], [-6.212, 4.974, 0.0], [-0.4, -2.553, 36.53]], "species": ["Ga", "Ga", "Ga", "Ga", "Zr", "Ga", "Ga", "Zr", "Zr", "Zr", "Ga", "Ga", "Al", "N", "N", "Al", "N", "Al", "Al", "N", "N", "Al", "Al", "N", "N", "N", "Al", "Al", "N", "N", "Al", "Al", "Al", "Al", "N", "N", "N", "N", "N", "N", "Al", "Al", "Al", "Al", "Al", "N", "Al", "N", "Al", "N", "Al", "N", "Al", "N", "Al", "N", "Al", "N", "Al", "N", "Al", "N", "Al", "N", "Al", "N", "Al", "N", "Al", "N", "Al", "N", "Al", "N", "Al", "N", "Al", "N", "Al", "N", "Al", "N", "Al", "N", "Al", "N", "Al", "N", "Al", "N", "Al", "N", "Al", "N", "Al", "N", "Al", "N", "Al", "N", "Al", "N", "Al", "N", "Al", "N", "Al", "N", "Al", "N", "Al", "N", "Al", "N", "Al", "N", "Al", "N", "Al", "N", "Al", "N", "Al", "N", "Al", "Al", "Al", "Al", "N", "N", "N", "N", "N", "N", "Al", "Al", "Al", "N", "Al", "N", "Al", "Al", "N", "N", "Al", "N", "N", "Al", "N", "N", "Al", "Al", "N", "Al", "Al", "N", "Zr", "Zr", "Ga", "Ga", "Ga", "Ga", "Ga", "Zr", "Ga", "Zr", "Ga", "Ga", "Zr", "Zr", "Ga", "Ga", "Ga", "Ga", "Ga", "Ga", "Zr", "Zr", "Ga", "Ga", "Zr", "Zr", "Ga", "Ga"], "cartesian_positions_angstrom": [[0.631, 4.487, -15.804], [-2.206, 6.962, -15.61], [-1.3, 1.842, -15.512], [-4.496, 4.266, -15.16], [3.125, 4.434, -14.728], [-1.646, 5.245, -13.64], [1.133, 5.714, -13.494], [-3.085, 2.683, -13.368], [-0.309, 7.997, -13.325], [0.156, 3.082, -13.366], [5.149, 5.628, -13.372], [-3.196, 7.282, -13.004], [3.106, 4.955, -11.289], [-3.119, 3.12, -11.248], [-0.028, 8.113, -11.214], [-3.072, 5.018, -11.242], [0.031, 3.108, -11.177], [-0.003, 4.985, -11.158], [-0.014, 0.066, -11.155], [3.117, 3.093, -11.101], [1.568, 5.598, -10.324], [1.547, 7.487, -10.364], [-1.557, 2.512, -10.357], [-4.642, 5.581, -10.326], [-1.544, 5.589, -10.289], [4.624, 5.597, -10.301], [1.562, 2.506, -10.291], [-1.551, 7.485, -10.283], [1.552, 8.059, -8.546], [-1.557, 3.088, -8.537], [1.561, 4.99, -8.521], [-4.653, 4.98, -8.52], [-1.552, 4.98, -8.503], [4.649, 4.991, -8.512], [1.55, 3.092, -8.5], [-1.543, 8.068, -8.496], [0.002, 0.603, -7.631], [0.006, 5.576, -7.623], [-3.107, 5.576, -7.622], [3.103, 5.579, -7.617], [3.104, 7.476, -7.635], [-0.006, 2.503, -7.625], [0.009, 7.475, -7.62], [-3.105, 7.478, -7.615], [0.002, 4.987, -5.828], [-0.003, 3.089, -5.829], [-3.107, 4.987, -5.827], [-3.107, 3.089, -5.835], [3.105, 4.989, -5.826], [3.106, 3.091, -5.823], [0.001, 0.016, -5.831], [0.004, 8.064, -5.827], [-1.553, 2.501, -4.931], [4.659, 5.576, -4.931], [1.553, 7.475, -4.931], [1.553, 5.576, -4.931], [1.553, 2.501, -4.931], [-4.659, 5.576, -4.931], [-1.553, 7.475, -4.931], [-1.553, 5.576, -4.931], [1.553, 4.988, -3.138], [1.553, 3.089, -3.138], [-1.553, 4.988, -3.138], [-1.553, 3.089, -3.138], [4.659, 4.988, -3.138], [-1.553, 8.062, -3.138], [-4.659, 4.988, -3.138], [1.553, 8.062, -3.138], [0.0, 2.501, -2.242], [0.0, 0.602, -2.242], [-3.106, 2.501, -2.242], [3.106, 5.576, -2.242], [3.106, 2.501, -2.242], [-3.106, 5.576, -2.242], [0.0, 7.475, -2.242], [0.0, 5.576, -2.242], [3.106, 4.988, -0.448], [3.106, 3.089, -0.448], [0.0, 4.988, -0.448], [0.0, 3.089, -0.448], [0.0, 0.014, -0.448], [0.0, 8.062, -0.448], [-3.106, 4.988, -0.448], [-3.106, 3.089, -0.448], [1.553, 2.501, 0.448], [-4.659, 5.576, 0.448], [-1.553, 2.501, 0.448], [4.659, 5.576, 0.448], [-1.553, 7.475, 0.448], [-1.553, 5.576, 0.448], [1.553, 7.475, 0.448], [1.553, 5.576, 0.448], [4.659, 4.988, 2.242], [-1.553, 8.062, 2.242], [1.553, 4.988, 2.242], [1.553, 3.089, 2.242], [-4.659, 4.988, 2.242], [1.553, 8.062, 2.242], [-1.553, 4.988, 2.242], [-1.553, 3.089, 2.242], [3.106, 2.501, 3.138], [-3.106, 5.576, 3.138], [0.0, 2.501, 3.138], [0.0, 0.602, 3.138], [0.0, 7.475, 3.138], [0.0, 5.576, 3.138], [-3.106, 2.501, 3.138], [3.106, 5.576, 3.138], [0.0, 0.014, 4.931], [0.0, 8.062, 4.931], [3.106, 4.988, 4.931], [3.106, 3.089, 4.931], [-3.106, 4.988, 4.931], [-3.106, 3.089, 4.931], [0.0, 4.988, 4.931], [0.0, 3.089, 4.931], [-1.555, 7.476, 5.837], [-1.557, 5.577, 5.834], [1.556, 2.494, 5.828], [-4.657, 5.574, 5.84], [1.554, 7.481, 5.824], [1.552, 5.582, 5.801], [-1.555, 2.503, 5.834], [4.662, 5.576, 5.829], [1.547, 4.983, 7.569], [4.666, 4.991, 7.622], [-1.565, 4.993, 7.63], [-4.654, 4.993, 7.648], [1.557, 8.074, 7.612], [-1.552, 3.092, 7.635], [1.562, 3.083, 7.628], [-1.561, 8.063, 7.645], [3.079, 5.595, 8.451], [0.019, 5.584, 8.467], [0.005, 2.481, 8.515], [0.018, 7.488, 8.517], [3.092, 7.502, 8.53], [-0.0, 0.596, 8.539], [-3.109, 7.451, 8.547], [-3.104, 5.566, 8.573], [3.041, 4.98, 10.184], [0.02, 4.97, 10.219], [0.007, 3.076, 10.308], [0.051, 8.09, 10.3], [-0.026, 9.972, 10.367], [-3.127, 3.114, 10.345], [3.089, 3.09, 10.378], [-3.068, 5.01, 10.428], [4.538, 5.553, 11.097], [-1.435, 5.605, 11.16], [-1.57, 2.461, 11.178], [-1.492, 7.466, 11.195], [1.544, 5.554, 11.244], [1.562, 7.474, 11.297], [1.52, 2.516, 11.294], [-4.671, 5.608, 11.277], [3.382, 5.12, 12.955], [-0.05, 5.415, 13.058], [-4.797, 5.142, 13.232], [-0.537, 8.262, 13.465], [-1.572, 2.673, 13.634], [1.163, 2.834, 14.039], [-2.457, 4.909, 14.191], [2.013, 7.784, 14.89], [1.375, 5.186, 15.436], [5.572, 5.551, 15.164], [3.557, 3.51, 15.378], [-0.803, 6.692, 15.68], [-3.928, 6.053, 16.282], [-0.933, 3.58, 16.241], [0.53, 8.778, 17.003], [3.516, 6.187, 16.956], [1.599, 3.558, 17.48], [-1.68, 5.759, 17.855], [-0.223, 1.2, 17.976], [-3.316, 3.561, 17.891], [4.26, 3.583, 18.255], [1.016, 6.21, 18.277], [-3.841, 6.492, 19.087], [-0.549, 3.903, 19.252], [0.884, 9.195, 19.908], [3.805, 6.741, 19.988], [-1.006, 6.741, 20.425], [1.998, 4.296, 20.22]]}}], "notes_on_the_results": {"notes": ["the search could add or remove atoms at the chemical potentials given, as if from a reservoir, and the interface energy includes what that gained; had the two crystals been their only source, with pure elements left over, the same cells would give 2.34 J/m², or less if those elements reacted in turn"]}, "run_times": ["structure search with the learned potential PET-MAD (184 atoms): 822 s on 16 vCPUs (AMD EPYC).", "r²SCAN relaxation in our DFT code (184 atoms): 604 s on 16 vCPUs (Intel Xeon).", "r²SCAN single point in our DFT code (184 atoms): 412 s on 16 vCPUs (AMD EPYC)."]}